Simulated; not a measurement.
{"film": "amorphous In–Ga oxide (In:Ga = 1:1)", "defect": "an oxygen vacancy", "method": "Plane-wave PAW DFT in VASP 6.6.1, with the potentials In_d, Ga_d_GW, Zn, O and H, at 450 eV, in a periodic amorphous cell of about 72 metal atoms, made self-consistent at the one k-point (¼, ¼, ¼). Each run begins with a rough one in PBEsol, which in a charged cell gives a BRMIX warning, as it starts from neutral atoms. Every run is a single point at a structure that r²SCAN relaxed in our DFT code, in a cell that a learned potential had quenched. A defect's structure is a minimum from a search about one site. It needn't be the lowest there, nor its charge the stable one. The cell has one defect for about 100 O, and a uniform background cancels any charge. Its O are matched to the perfect film's by the least movement, which also names any vacant site, and a distance from the defect is from the nearest of that site and its H. The O K edge is the absorption of X-rays by one O's 1s electron, in the dipole approximation, as the mean of three polarisations. The cell is made self-consistent, without spin, with a whole 1s electron or half of one taken from that O and from the cell, in the meta-GGA r²SCAN or LAK. With that density held, the empty levels are found at four special k-points. A line's energy is its level, plus the cost in total energy of the whole hole in the same functional, plus one constant for each method, which puts crystalline ZnO's highest peak at 537.6 eV, the median of seven published spectra, which span 1.1 eV. Lines are Gaussians, 1 eV wide at half height, and there are no vibrations or excitations of a second electron. Everything is for 528 to 548 eV. The edge is where the cross-section first reaches 0.25 Mb, the mean energy is weighted by it, and a peak is a maximum that stands out by 3% of the highest. An initial-state shift is the depth of r²SCAN's 1s level with no hole, less the mean in the perfect cell. For that, the levels of the half of the atoms that lie furthest from the defect are aligned with the perfect cell's. The O is the hydroxyl's, or at a vacancy the one within 4 Å whose level the vacancy changes most, up or down. It's compared with the O at the same site of the perfect film. A film's spectrum would be the mean over all its O. The initial-state shifts aren't corrected for the charged defect's periodic images or background. In, Ga and Zn count as bonded to O within 2.65, 2.35 and 2.5 Å, and to H within 2.45, 2.2 and 2.25, and H to O within 1.3.", "film's_making": "The film is modelled by 8 cubic, periodic and stoichiometric cells of 180 atoms, with no surface and no hydrogen of their own. A learned potential cooled each from a melt, at 10 K/ps from 1,900 to 700 K, at no pressure. r²SCAN relaxed the cells to zero pressure, though a cube keeps a shear stress of about 1 GPa, and aged them: it put a vacancy (neutral, and +2) or a proton at each O, or a hydride beside each metal atom, relaxed, undid that and relaxed again, and kept any form that was over 0.04 eV lower with no O–O or metal–metal bond. A wider search can still find lower ones. A sputtered or ALD film isn't made so, and its structure may differ.", "known_errors": "At three sites in r²SCAN with a whole hole, a 3×3×3 mesh in place of the four k-points changed the cross-section by 1% on average, and moved the edge and peaks by at most 0.1 eV, though a faint peak can come or go. No larger cell was tried, and no second code has repeated a spectrum.", "lab_check": "Six measured peaks of crystalline β-Ga₂O₃, In₂O₃ and Mg(OH)₂ were compared with our nearest ones. On the scale that we had fixed beforehand, from the highest peaks of ZnO and MgO, r²SCAN's with a whole hole were 1.0 eV off on average, or 30% of the peaks' spacing, which misses our bar of 15%. That matched different peaks of MgO, so after seeing the spectra we set the scale here on ZnO alone. On it the miss is 0.5 eV (15%) with a whole hole in either functional, which is no fresh test. Half a hole does as well on the oxides, but gives no separate first peak in the hydroxide. The heights weren't checked, and we found no measured spectrum of a film like these or of a defect.", "series": "O K edges: oxygen vacancies in amorphous In–Ga oxide (In:Ga = 1:1)", "cell": {"name": "cell 8, site 73, from a later search", "atoms_with_no_defect": "In36 Ga36 O108", "side_Å": 13.16, "film's_density_g/cm³": 6.02}, "charge": "+2", "metals_about_the_vacant_site_in_the_perfect_film": "In3", "atoms_within_4_Å_of_the_defect_or_described_below,_by_their_numbers_in_this_cell,_xyz_in_Å": "the vacant site: 0.00 0.00 0.00; O 99: -1.19 0.65 2.15; In 8: 2.34 0.75 1.02; In 5: -2.10 -1.00 1.30; O 86: 2.46 0.16 -1.16; O 167: 1.41 -0.52 2.36; O 116: -1.60 -2.15 -0.81; Ga 62: -0.96 2.27 1.36; O 106: -1.25 2.53 -0.42; In 33: 0.23 -2.92 0.00; O 137: 0.32 0.36 -2.98; O 166: 0.90 2.30 1.83; O 177: -0.68 -2.42 1.78; In 16: -0.25 2.23 -2.29; O 89: -3.24 0.10 -0.09; Ga 39: 1.64 -0.92 -2.65; O 154: 1.21 -2.49 -1.75; In 30: -2.75 -0.77 -2.04; O 161: -2.38 1.36 -2.54; O 95: 1.74 2.75 -1.86; In 11: 0.26 0.65 3.76; O 149: 3.69 -1.00 1.00; O 148: 1.94 -3.25 1.19; Ga 37: 2.62 -1.93 2.29", "about_this_form": ["A wider search in r²SCAN has since found a lower form at this site and charge."], "O": "atom 116", "is": "the most changed O within 4 Å", "neighbours_(and_how_many_O_each_metal_has)": "Ga at 1.99 Å (5 O), In at 2.15 Å (5 O), In at 2.18 Å (6 O), In at 2.45 Å (5 O)", "from_the_defect_Å": 2.8, "in_the_perfect_film": "Ga at 1.91 Å (5 O), In at 2.10 Å (5 O), In at 2.12 Å (6 O)", "moved_from_there_Å": 0.15, "initial-state_shift_in_r²SCAN_eV": 0.1, "of_which_the_change_from_the_perfect_film_eV": 0.42, "absorption_in_the_perfect_film": {"cross-section_in_Mb_at_every_0.5_eV_from_528_eV": {"r²SCAN, whole hole": "0.00 0.00 0.00 0.00 0.00 0.02 0.06 0.19 0.38 0.56 0.71 0.88 0.98 0.94 0.86 0.73 0.66 0.59 0.55 0.60 0.70 0.71 0.61 0.60 0.64 0.58 0.52 0.47 0.41 0.41 0.41 0.43 0.42 0.37 0.34 0.32 0.32 0.34 0.35 0.38 0.40", "r²SCAN, half a hole": "0.00 0.00 0.00 0.00 0.02 0.05 0.13 0.25 0.36 0.50 0.68 0.79 0.90 1.03 1.00 0.88 0.78 0.72 0.70 0.77 0.82 0.75 0.70 0.77 0.80 0.78 0.74 0.60 0.52 0.48 0.49 0.53 0.48 0.42 0.39 0.38 0.38 0.37 0.40 0.43 0.42", "LAK, whole hole": "0.00 0.00 0.00 0.00 0.00 0.02 0.07 0.20 0.38 0.54 0.71 0.88 0.97 0.93 0.85 0.72 0.65 0.57 0.52 0.55 0.66 0.67 0.58 0.56 0.60 0.55 0.51 0.48 0.41 0.41 0.43 0.43 0.41 0.36 0.33 0.31 0.31 0.33 0.34 0.37 0.39"}, "peaks_in_eV_(and_Mb)": {"r²SCAN, whole hole": "534.0 (0.98), 538.2 (0.72), 540.0 (0.64), 543.7 (0.43)", "r²SCAN, half a hole": "534.6 (1.04), 537.9 (0.82), 539.8 (0.80), 543.5 (0.53)", "LAK, whole hole": "534.0 (0.97), 538.3 (0.68), 540.0 (0.60)"}, "edge_eV": {"r²SCAN, whole hole": 531.67, "r²SCAN, half a hole": 531.51, "LAK, whole hole": 531.65}, "mean_energy_eV": {"r²SCAN, whole hole": 538.57, "r²SCAN, half a hole": 538.76, "LAK, whole hole": 538.55}}, "absorption_with_the_defect": {"cross-section_in_Mb_at_every_0.5_eV_from_528_eV": {"r²SCAN, whole hole": "0.00 0.00 0.00 0.00 0.00 0.01 0.06 0.20 0.49 0.78 0.99 1.12 1.04 0.84 0.74 0.69 0.60 0.52 0.49 0.52 0.57 0.62 0.61 0.53 0.51 0.52 0.51 0.53 0.53 0.50 0.48 0.48 0.49 0.43 0.37 0.32 0.30 0.32 0.35 0.35 0.33", "r²SCAN, half a hole": "0.00 0.00 0.00 0.00 0.01 0.04 0.12 0.28 0.47 0.68 0.93 1.02 1.06 1.11 1.04 0.88 0.73 0.64 0.63 0.65 0.69 0.71 0.65 0.61 0.65 0.67 0.69 0.68 0.65 0.61 0.58 0.59 0.57 0.50 0.41 0.36 0.37 0.39 0.39 0.39 0.37", "LAK, whole hole": "0.00 0.00 0.00 0.00 0.00 0.02 0.08 0.24 0.53 0.80 1.00 1.09 0.98 0.78 0.71 0.66 0.57 0.50 0.47 0.48 0.53 0.58 0.58 0.50 0.48 0.50 0.49 0.53 0.53 0.51 0.50 0.50 0.48 0.41 0.35 0.30 0.29 0.31 0.34 0.34 0.32"}, "peaks_in_eV_(and_Mb)": {"r²SCAN, whole hole": "533.5 (1.12), 538.7 (0.63), 541.7 (0.54)", "r²SCAN, half a hole": "534.5 (1.11), 538.4 (0.71), 541.1 (0.70)", "LAK, whole hole": "533.5 (1.09), 538.7 (0.60), 541.8 (0.54)"}, "edge_eV": {"r²SCAN, whole hole": 531.61, "r²SCAN, half a hole": 531.42, "LAK, whole hole": 531.53}, "mean_energy_eV": {"r²SCAN, whole hole": 538.44, "r²SCAN, half a hole": 538.6, "LAK, whole hole": 538.4}}, "change_from_the_perfect_film_eV": {"edge": {"r²SCAN, whole hole": -0.07, "r²SCAN, half a hole": -0.08, "LAK, whole hole": -0.12}, "mean energy": {"r²SCAN, whole hole": -0.13, "r²SCAN, half a hole": -0.16, "LAK, whole hole": -0.15}}, "run_times": ["r²SCAN ground state, with core levels and field gradients, in VASP, 2 runs (179 to 180 atoms): 702 to 1,006 s each on 16 vCPUs (AMD EPYC).", "r²SCAN single point with a core hole, and its absorption at that density, in VASP, 2 runs (179 to 180 atoms): 2,526 to 2,608 s each on 16 vCPUs (AMD EPYC, Intel Xeon).", "r²SCAN single point with half a core hole, and its absorption at that density, in VASP, 2 runs (179 to 180 atoms): 2,106 to 2,628 s each on 16 vCPUs (AMD EPYC).", "LAK single point with a core hole, and its absorption at that density, in VASP, 2 runs (179 to 180 atoms): 2,688 to 3,074 s each on 16 vCPUs (AMD EPYC, Intel Xeon).", "LAK ground state, with core levels and field gradients, in VASP, 2 runs (179 to 180 atoms): 695 to 965 s each on 16 vCPUs (AMD EPYC, Intel Xeon)."]}